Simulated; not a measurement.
{"material": "amorphous Ta₀.₉Pr₀.₁O₂.₄ on Si", "family": "amorphous insulators on silicon, germanium and other cubic channels", "design": {"channel": "Si", "host": "Ta", "guest": "Pr", "share": 0.1, "nitrogen": 0}, "what": "one cell of amorphous Ta₀.₉Pr₀.₁O₂.₄", "formula": "Pr3Ta27O72", "method": "Quenched from the melt with the learned potential PET-MAD, which also gave the vibrations, and relaxed with its cell in r²SCAN (our DFT code). The gap with vibrations is from one snapshot, so its difference from the gap at rest is noisy. A gap is at Γ. It passes over one filled level for every 20 anions, and up to as many empty ones that are spread over fewer than ten atoms. The optical permittivity is from r²SCAN in VASP.", "check_against_measurements": {"summary": "This method failed its check, against internal photoemission from one group on 12 channels and photoemission from seven groups on silicon. Between channels, a change in the insulator's conduction edge over the channel's valence edge was 0.68 eV off (root mean square), where 0.5 was allowed and predicting no change gives 0.70. A change of insulator was 0.69 eV off for electrons, against 0.64, and 0.87 for holes, against 0.92. Without silica, both were about twice as far off as predicting no change. Against internal photoemission, the conduction edges of insulators other than silica lay 0.5 eV too low on silicon, on average, and 0.5 eV too high on germanium. Barriers for holes were 0.7 eV too high on average, and Al₂O₃'s and HfO₂'s on silicon 0.9 to 2.3 eV too high. Nine of the alloy channels weren't compared, SiGe among them. The channel's gap, which the barrier for electrons subtracts, is unchecked, as are the density, the permittivity and the bonds.", "properties": {}}, "known_limit": "Where our DFT code holds a lanthanide's 4f shell in the core, it uses pslibrary's PAW files with an added f projector. That projector was set by agreement with VASP, so a repeat in VASP isn't wholly independent.", "caveats": ["The learned potential treated Pr as La. DFT has Pr with its 4f shell in the core, so the edges leave out any 4f levels.", "By our own rule, a cell is partly crystallised if its cations' strongest Bragg peak is over half a perfect crystal's. Glassy ones have 0.15 to 0.4 of it, and some lie between.", "The hybrid's gaps of these glasses can miss those of real films by about 2 eV either way. Silica's is 9.9 eV against a measured 8.9 (Afanas'ev and Stesmans, 2000)."], "quench_ps": 14.1, "partly_crystallised": false, "density_g_cm3": 7.172, "optical_permittivity_zz": 4.138, "gap_ev": {"r2scan": 4.012, "hse06": 5.075, "dielectric_dependent_pbe0": 5.765, "dielectric_dependent_pbe0_with_vibrations": 5.505}, "cations": {"Pr": {"anions_around": 7.333, "median_bond_angstrom": 2.48}, "Ta": {"anions_around": 5.667, "median_bond_angstrom": 1.949}}, "largest_force_left_ev_angstrom": 0.041, "structure_from_learned_potential": {"lattice_angstrom": [[11.623, 0.0, 0.0], [0.0, 11.623, 0.0], [0.0, 0.0, 11.623]], "sites_fractional": [["O", 0.2489, 0.9476, 0.0253], ["Ta", 0.9036, 0.9811, 0.6892], ["Ta", 0.1328, 0.237, 0.7166], ["O", 0.559, 0.8184, 0.5946], ["Ta", 0.679, 0.5618, 0.9192], ["O", 0.4204, 0.5073, 0.5909], ["O", 0.7538, 0.3597, 0.5734], ["Ta", 0.7236, 0.4926, 0.4846], ["O", 0.8284, 0.1297, 0.6639], ["O", 0.8957, 0.5319, 0.1046], ["Ta", 0.2738, 0.5153, 0.6386], ["O", 0.4661, 0.7771, 0.1807], ["O", 0.8779, 0.9678, 0.5234], ["O", 0.7552, 0.619, 0.7723], ["O", 0.5582, 0.0007, 0.1821], ["Ta", 0.6902, 0.739, 0.6533], ["O", 0.8269, 0.5652, 0.3813], ["O", 0.1722, 0.8163, 0.4495], ["Ta", 0.8827, 0.2508, 0.5684], ["O", 0.3482, 0.0594, 0.4628], ["O", 0.0116, 0.8928, 0.1282], ["Ta", 0.4875, 0.158, 0.1897], ["O", 0.6434, 0.9517, 0.4112], ["O", 0.4776, 0.8789, 0.9838], ["O", 0.1671, 0.7669, 0.7861], ["O", 0.9726, 0.3723, 0.4706], ["O", 0.0357, 0.1855, 0.5947], ["O", 0.7809, 0.0941, 0.1154], ["O", 0.778, 0.7633, 0.511], ["O", 0.0106, 0.3687, 0.0214], ["Ta", 0.7866, 0.0717, 0.9561], ["O", 0.2376, 0.8329, 0.2085], ["Ta", 0.1686, 0.6396, 0.8857], ["O", 0.8413, 0.2999, 0.1897], ["O", 0.7737, 0.8981, 0.0096], ["O", 0.4425, 0.8613, 0.3918], ["O", 0.5066, 0.0523, 0.6291], ["Ta", 0.3469, 0.8258, 0.0723], ["O", 0.2529, 0.2808, 0.0734], ["Ta", 0.1881, 0.7157, 0.323], ["O", 0.0541, 0.181, 0.8459], ["O", 0.8988, 0.0175, 0.8551], ["O", 0.2347, 0.464, 0.4716], ["O", 0.282, 0.5422, 0.8032], ["O", 0.8486, 0.0135, 0.297], ["Ta", 0.1368, 0.9815, 0.1446], ["Ta", 0.8337, 0.3762, 0.0439], ["O", 0.6093, 0.7855, 0.799], ["O", 0.0812, 0.1162, 0.0719], ["Ta", 0.7846, 0.1652, 0.2656], ["Ta", 0.5608, 0.8717, 0.2764], ["O", 0.8056, 0.8547, 0.7104], ["Ta", 0.1249, 0.2525, 0.988], ["O", 0.4969, 0.2338, 0.0568], ["O", 0.6773, 0.7019, 0.0031], ["Ta", 0.4185, 0.1896, 0.6528], ["O", 0.7076, 0.8027, 0.2629], ["O", 0.0401, 0.6632, 0.986], ["Ta", 0.9332, 0.6689, 0.4641], ["O", 0.4568, 0.2728, 0.7795], ["O", 0.2932, 0.7079, 0.9856], ["O", 0.939, 0.3556, 0.7056], ["O", 0.0697, 0.5974, 0.408], ["O", 0.398, 0.251, 0.2954], ["Ta", 0.1553, 0.8134, 0.6224], ["Ta", 0.0633, 0.5313, 0.1035], ["O", 0.096, 0.4345, 0.236], ["O", 0.4255, 0.2831, 0.5299], ["Pr", 0.3863, 0.3785, 0.9386], ["O", 0.6874, 0.4499, 0.0451], ["Ta", 0.6291, 0.8606, 0.9347], ["Ta", 0.445, 0.9248, 0.5432], ["O", 0.1741, 0.3815, 0.6579], ["Pr", 0.8705, 0.755, 0.134], ["Ta", 0.2757, 0.1337, 0.3439], ["Ta", 0.1053, 0.4074, 0.3951], ["O", 0.8274, 0.4642, 0.8873], ["O", 0.2211, 0.3021, 0.8592], ["O", 0.0823, 0.6614, 0.2014], ["O", 0.8753, 0.5622, 0.5918], ["Ta", 0.9047, 0.5059, 0.7436], ["O", 0.9219, 0.7863, 0.3468], ["O", 0.345, 0.0665, 0.206], ["Ta", 0.7993, 0.9011, 0.4018], ["O", 0.1933, 0.5091, 0.0083], ["O", 0.6432, 0.5976, 0.5766], ["O", 0.222, 0.66, 0.6014], ["O", 0.3105, 0.6243, 0.3256], ["Pr", 0.4237, 0.4389, 0.3984], ["O", 0.647, 0.024, 0.8898], ["O", 0.6174, 0.4461, 0.3804], ["O", 0.3144, 0.8823, 0.6205], ["O", 0.0064, 0.7457, 0.5882], ["O", 0.0617, 0.9462, 0.6733], ["O", 0.5366, 0.5235, 0.8792], ["O", 0.2629, 0.1465, 0.6823], ["O", 0.1781, 0.2606, 0.3837], ["O", 0.835, 0.2008, 0.4194], ["O", 0.0449, 0.5614, 0.785], ["O", 0.6281, 0.1939, 0.2762], ["O", 0.1466, 0.0419, 0.2985], ["O", 0.8081, 0.2391, 0.954]]}, "structure_after_r2scan": {"lattice_angstrom": [[11.136, 0.642, -0.164], [0.642, 11.542, -0.264], [-0.164, -0.264, 11.682]], "sites_fractional": [["O", 0.2214, 0.9405, 0.0275], ["Ta", 0.9007, 0.976, 0.6994], ["Ta", 0.161, 0.2184, 0.7281], ["O", 0.556, 0.8003, 0.5795], ["Ta", 0.6741, 0.5649, 0.9094], ["O", 0.448, 0.4907, 0.5867], ["O", 0.7988, 0.3938, 0.6162], ["Ta", 0.7725, 0.4827, 0.4683], ["O", 0.8569, 0.1471, 0.6768], ["O", 0.896, 0.5389, 0.094], ["Ta", 0.2977, 0.4884, 0.6284], ["O", 0.4711, 0.7862, 0.1682], ["O", 0.848, 0.9812, 0.5367], ["O", 0.7403, 0.6078, 0.7597], ["O", 0.5215, 0.0266, 0.1714], ["Ta", 0.7048, 0.7308, 0.6405], ["O", 0.8388, 0.5802, 0.3661], ["O", 0.1877, 0.8, 0.4486], ["Ta", 0.9122, 0.2483, 0.5784], ["O", 0.3348, 0.0797, 0.488], ["O", 0.9892, 0.9072, 0.1359], ["Ta", 0.4248, 0.181, 0.1733], ["O", 0.6047, 0.9662, 0.4201], ["O", 0.4565, 0.8762, 0.9654], ["O", 0.1692, 0.7573, 0.7849], ["O", 0.9614, 0.4087, 0.4721], ["O", 0.0761, 0.1792, 0.5818], ["O", 0.7435, 0.1294, 0.1302], ["O", 0.7683, 0.7784, 0.496], ["O", 0.0238, 0.3558, 0.0262], ["Ta", 0.767, 0.075, 0.9771], ["O", 0.2337, 0.8192, 0.2029], ["Ta", 0.1626, 0.6303, 0.8768], ["O", 0.829, 0.3191, 0.1929], ["O", 0.7629, 0.9078, 0.0178], ["O", 0.4172, 0.8745, 0.3796], ["O", 0.517, 0.0391, 0.6355], ["Ta", 0.3377, 0.817, 0.0591], ["O", 0.2925, 0.1971, 0.0544], ["Ta", 0.2013, 0.7037, 0.3174], ["O", 0.0859, 0.1427, 0.8523], ["O", 0.8782, 0.0162, 0.8604], ["O", 0.2439, 0.4313, 0.471], ["O", 0.2831, 0.5207, 0.7927], ["O", 0.7998, 0.0517, 0.316], ["Ta", 0.1217, 0.9793, 0.1648], ["Ta", 0.8396, 0.3743, 0.0459], ["O", 0.6168, 0.8077, 0.7829], ["O", 0.0691, 0.1266, 0.1], ["Ta", 0.7448, 0.212, 0.2822], ["Ta", 0.5346, 0.8988, 0.268], ["O", 0.8169, 0.8411, 0.7042], ["Ta", 0.1348, 0.2194, 0.9875], ["O", 0.4789, 0.3002, 0.0983], ["O", 0.6765, 0.713, 0.9882], ["Ta", 0.4301, 0.192, 0.6534], ["O", 0.6967, 0.8332, 0.258], ["O", 0.0369, 0.6649, 0.985], ["Ta", 0.9313, 0.6909, 0.4575], ["O", 0.4863, 0.2629, 0.7836], ["O", 0.2983, 0.689, 0.9772], ["O", 0.9998, 0.3465, 0.7092], ["O", 0.0805, 0.6017, 0.4022], ["O", 0.3456, 0.2502, 0.3044], ["Ta", 0.172, 0.8035, 0.6229], ["Ta", 0.0695, 0.5282, 0.0965], ["O", 0.114, 0.436, 0.2284], ["O", 0.4826, 0.2619, 0.5299], ["Pr", 0.3984, 0.3856, 0.9277], ["O", 0.6853, 0.4622, 0.0359], ["Ta", 0.6165, 0.8726, 0.9258], ["Ta", 0.4459, 0.9273, 0.5372], ["O", 0.2712, 0.3193, 0.6555], ["Pr", 0.8654, 0.7597, 0.1354], ["Ta", 0.2366, 0.1236, 0.3624], ["Ta", 0.1003, 0.4206, 0.387], ["O", 0.8328, 0.456, 0.8759], ["O", 0.211, 0.3054, 0.8698], ["O", 0.0792, 0.6611, 0.1986], ["O", 0.8771, 0.5991, 0.5949], ["Ta", 0.8996, 0.4935, 0.7312], ["O", 0.9165, 0.8094, 0.3459], ["O", 0.2999, 0.0563, 0.2225], ["Ta", 0.7765, 0.9264, 0.4033], ["O", 0.2054, 0.4981, 0.0023], ["O", 0.66, 0.5913, 0.5363], ["O", 0.2306, 0.6405, 0.6011], ["O", 0.3274, 0.5943, 0.3216], ["Pr", 0.4642, 0.3979, 0.3948], ["O", 0.6205, 0.0445, 0.9072], ["O", 0.6776, 0.3965, 0.3708], ["O", 0.3177, 0.8796, 0.618], ["O", 0.0129, 0.7652, 0.5763], ["O", 0.0653, 0.9469, 0.683], ["O", 0.5261, 0.5322, 0.87], ["O", 0.2936, 0.1115, 0.7168], ["O", 0.1222, 0.2561, 0.3684], ["O", 0.837, 0.2274, 0.4341], ["O", 0.0352, 0.5623, 0.7801], ["O", 0.5791, 0.2172, 0.288], ["O", 0.1154, 0.0228, 0.3278], ["O", 0.8113, 0.2367, 0.9616]]}, "run_times": ["r²SCAN and HSE06 on the channel's crystal in our DFT code (8 atoms): 26 s on 16 vCPUs (Intel Xeon).", "melt, quench and vibrations of the glass with PET-MAD, 6 runs (102 atoms): 1,433 to 1,548 s each on 4 vCPUs (AMD EPYC).", "r²SCAN relaxation of the glass in our DFT code, 6 runs (102 atoms): 159 to 474 s each on 16 vCPUs (AMD EPYC, Intel Xeon).", "levels of the glass in our DFT code, once with HSE06 and twice with dielectric-dependent PBE0, 6 runs (102 atoms): 271 to 498 s each on 16 vCPUs (AMD EPYC).", "melt and quench of the insulator on the channel with PET-MAD, 10 runs (206 atoms): 801 to 2,686 s each on 16 vCPUs (AMD EPYC, Intel Xeon).", "r²SCAN relaxation of the stack in our DFT code, 10 runs (206 atoms): 168 to 397 s each on 16 vCPUs (Intel Xeon)."]}